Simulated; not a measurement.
{"formula": "Cu2AgAu8", "space_group": "Cmmm", "property": "Bader charges", "method": {"name": "r²SCAN, with Bader's analysis of the density", "program": "our DFT code", "known_error": "In our tests on over 100 crystals, our DFT code's and VASP's mean charges of an element differed by 0.01 e in the median, and by about 0.3 e at most, in perchlorates, where our DFT code's match a calculation with all the electrons."}, "notes": ["Sites are numbered by element in the order of the structure's list, and are given only where an element's atoms differ by 0.05 e or more.", "A Bader charge is not an oxidation state: in a salt it's usually smaller, and in an alloy it also counts how the atoms share the space.", "Our own script averages the atoms' charges, and gives any maximum of the density on a bond between two like atoms of a non-metal or metalloid to those atoms.", "Electrons between the atoms, as in an electride, count as an atom's unless the density has a maximum there.", "The values leave out spin–orbit coupling."], "values": {"mean_charges_e": {"Cu": 0.36, "Ag": 0.3, "Au": -0.13}, "charges_of_unlike_sites_e": {"Au1": -0.16, "Au2": -0.15, "Au3": -0.1}, "mean_basin_volumes_Å3": {"Cu": 10.9, "Ag": 14.8, "Au": 18.9}}, "structure": {"cell": {"a": 8.264, "b": 10.964, "c": 4.149}, "sites": [["Cu", "4i", 0, 0.1115, 0], ["Ag", "2c", 0.5, 0, 0.5], ["Au", "4h", 0.1649, 0, 0.5], ["Au", "4j", 0, 0.2453, 0.5], ["Au", "8p", 0.1763, 0.3648, 0]], "relaxed_in": "r²SCAN", "starting_structure": "a calculated one from the Alexandria database"}, "ground_state": {"method": "r²SCAN", "program": "our DFT code", "energy_above_hull_meV_per_atom": 65, "magnetic_order": "none"}, "run_times": {"this_property": ["Our DFT code, r²SCAN single point with Bader charges (11 atoms, 432 k-points): 83 s on 4 vCPUs (Intel Xeon)."]}}